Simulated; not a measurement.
{"formula": "RbMgCo2Br8", "space_group": "P-1", "property": "magnetic ground state among collinear orders", "method": {"name": "r²SCAN+U+rVV10 (U = 2.3 eV on Co)", "program": "dft", "known_error": "On oxides and halides with a U in our tests, it told rightly whether a magnet has a net moment or is an antiferromagnet in 158 of 184, missed measured ordered moments by 0.3 μB on average, and gave an order to 10 of 11 that really have none. Its competing phases and elements may have used any of our builds. Put on one zero, their energies agreed within 0.13 meV per atom in nine of ten, but about one magnetic run in fifty ended in another state."}, "notes": ["The moments are spins alone, and a site's is that within a sphere whose radius is about 0.4 of its atom's shortest bond.", "A label such as Br3 counts that element's sites, in the structure's order."], "caution": "Some of these results are doubtful; see the notes after them.", "structure": {"cell": {"a": 6.572, "b": 6.597, "c": 9.895, "alpha": 72.21, "beta": 72.34, "gamma": 60.32}, "sites": [["Rb", "1a", 0, 0, 0], ["Mg", "1h", 0.5, 0.5, 0.5], ["Co", "2i", 0.2493, 0.2379, 0.2599], ["Br", "2i", 0.1257, 0.7772, 0.6716], ["Br", "2i", 0.2176, 0.5737, 0.3275], ["Br", "2i", 0.3453, 0.2992, 0.0034], ["Br", "2i", 0.4282, 0.1287, 0.6593]], "relaxed_in": "r²SCAN+U+rVV10 (U = 2.3 eV on Co)", "starting_structure": "a calculated one from the Alexandria database"}, "values": {"magnetic_order": "antiferromagnetic", "kind_of_order_is_decided_in_this_method": false, "net_moment_μB_per_formula_unit": 0.0, "site_moments_μB": {"Co": [2.62, -2.62], "Br3": [0.19, -0.19], "Br2": [0.05, -0.05], "Br1": [0.04, -0.04], "Br4": [0.06, -0.06]}, "list_of_orders": [{"order": "parallel spins", "energy_meV_per_magnetic_atom": 0}, {"order": "spins opposed in all of the Co–Co pairs at 5.85 Å and none at 6.10 Å", "energy_meV_per_magnetic_atom": 4.7}, {"order": "the ground state's order (spins opposed in 2/3 of the Co–Co pairs at 5.85 Å and 1/3 at 6.10 Å)", "energy_meV_per_magnetic_atom": 5.2}, {"order": "spins opposed in 2/3 of the Co–Co pairs at 5.85 Å and 2/3 at 6.10 Å", "energy_meV_per_magnetic_atom": 6.0}]}, "ground_state": {"method": "r²SCAN+U+rVV10", "program": "dft", "energy_above_hull_meV_per_atom": 101}, "notes_on_the_results": {"notes": ["By their coarse meshes of k-points, the list's energies can be several meV off.", "The crystal's relaxation began in space group R-3 with 12 atoms in the primitive cell, and didn't keep that symmetry.", "The magnetic order is undecided, since the lowest states are too close to rank with confidence. One of them has a net moment of 5.0 μB per formula unit, and the values are for another. Spins are parallel out to 5.78 Å, and opposed in all of the Co–Co pairs at 5.89 Å and in none at 6.04 Å. The spins form (100) layers 2.8 Å apart, two up and two down.", "This is the lowest state found from 11 collinear starts. The list's distances and energies, per Co, are from rougher runs with fewer k-points, on the structure relaxed from parallel spins. With the two compared states relaxed and with the full k-points, this state lies 3.3 meV per Co below parallel spins. The list leaves out further states, from +6.7 up.", "The electrons with a U may settle in several states, and this is the lowest that a search found in this cell.", "The ground state's Fermi level lies about 0.2 eV below a gap of about 2.6 eV, with 2 holes between them for every 24 atoms.", "The crystal comes out as a metal with its U, which suits insulators: a U favours moments, and an order of charges or orbitals that would open a gap can be missed."]}}